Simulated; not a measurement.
{"formula": "Rb(H2S)(SH)", "space_group": "P-1", "property": "orbital make-up of the electronic states", "method": {"name": "r²SCAN+rVV10, with Löwdin's projections of the states", "program": "our DFT code", "known_error": "In our tests on 61 crystals, our DFT code and VASP agreed within 0.05 eV on a centre and 1 point on a share nine times in ten, but another choice of orbitals often changes a share by 10 to 60% of itself, and typically moves a centre by 0.1 eV, or by 0.3 for an early metal's d and 0.7 for a metal's p."}, "notes": ["Our DFT code projects the states on free atoms' orbitals, made orthogonal by Löwdin's method, and our own script averages over energy, so counts and shares are approximate.", "A shell's centre is the mean energy of the middle 80% of its filled states, over all its element's atoms, and its marks are the means around their 10% and 90% points. Its count includes its share of the bonds, so a formally empty shell has one too.", "Energies are from the valence-band top, and states are counted down to −12 eV, or −17 for Rb 4p and S 3p. A shell may have gaps between its marks, so its centre is a mean and needn't be a level. Weight in a distant band can pull a mark far out, and the centre too.", "The shares of the highest filled and the lowest empty state are means over any states that are degenerate with them. Those within 0.3 eV can differ, since a flatter band nearby can outweigh that state.", "These states are calculated without spin–orbit coupling, which would split Rb 4p.", "The remaining notes are on the crystal's structure and ground state.", "The gap in r²SCAN+rVV10 is typically 20 to 30% too narrow, by our tests."], "caution": "Some of these results are doubtful; see the notes after them.", "structure": {"cell": {"a": 5.272, "b": 7.45, "c": 6.89, "alpha": 114.01, "beta": 100.53, "gamma": 105.07}, "sites": [["Rb", "2i", 0.2375, 0.1335, 0.341], ["H", "2i", 0.1519, 0.5816, 0.8375], ["H", "2i", 0.2094, 0.6353, 0.192], ["H", "2i", 0.3543, 0.3345, 0.9012], ["S", "2i", 0.0928, 0.5771, 0.3293], ["S", "2i", 0.4357, 0.1802, 0.9098]], "relaxed_in": "r²SCAN+rVV10", "starting_structure": "a calculated one from the Alexandria database"}, "values": {"filled_shells": {"Rb 4p": {"electrons_per_atom": 6.0, "centre_eV": -9.93, "lower_mark_eV": -10.0, "upper_mark_eV": -9.8}, "H 1s": {"electrons_per_atom": 0.7, "centre_eV": -5.78, "lower_mark_eV": -11.7, "upper_mark_eV": -3.3}, "S 3p": {"electrons_per_atom": 4.7, "centre_eV": -1.96, "lower_mark_eV": -5.5, "upper_mark_eV": -0.2}}, "shares_within_0.3_eV_of_the_valence_band_top_percent": {"S 3p": 97, "the rest": 3}, "shares_within_0.3_eV_of_the_conduction_band_bottom_percent": {"H 1s": 28, "S 3p": 28, "the rest": 44}, "shares_of_the_highest_filled_state_percent": {"S 3p": 98, "the rest": 2}, "shares_of_the_lowest_empty_state_percent": {"H 1s": 7, "S 3p": 3, "the rest": 90}}, "ground_state": {"method": "r²SCAN+rVV10", "program": "our DFT code", "energy_above_hull_meV_per_atom": 12, "magnetic_order": "none"}, "notes_on_the_results": {"notes": ["The highest energy at which Rb 4p holds most of the states is −9.81 eV, and the next band begins 3.60 eV above that.", "The rest of the states lies in shells that aren't named, such as most elements' outer s, or in no orbital, as between the atoms. At the conduction-band bottom it is so large that the named shells are a poor description. Most metals' empty p shells aren't projected on, so their neighbours' counts and shares take in part of that weight.", "The remaining notes are on the crystal's structure and ground state.", "The crystal's strongest bonds, judged by their lengths, formed layers before its relaxation, and now form a three-dimensional network."]}, "run_times": {"this_property": ["Our DFT code, r²SCAN+rVV10 single point with density of states (12 atoms, 120 k-points, 1,080-point k-mesh for the density of states): 22 s on 16 vCPUs (Intel Xeon)."]}}